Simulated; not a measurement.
{"formula": "LiTaO3", "space_group": "P4/mbm", "property": "orbital make-up of the electronic states", "method": {"name": "r²SCAN, with Löwdin's projections of the states", "program": "our DFT code", "known_error": "In our tests on 61 crystals, our DFT code and VASP agreed within 0.05 eV on a centre and 1 point on a share nine times in ten, but another choice of orbitals often changes a share by 10 to 60% of itself, and typically moves a centre by 0.1 eV, or by 0.3 for an early metal's d and 0.7 for a metal's p."}, "notes": ["Our DFT code projects the states on free atoms' orbitals, made orthogonal by Löwdin's method, and our own script averages over energy, so counts and shares are approximate.", "A shell's centre is the mean energy of the middle 80% of its filled states, over all its element's atoms, and its marks are the means around their 10% and 90% points. Its count includes its share of the bonds, so a formally empty shell has one too.", "What a shell has below the lowest energy that is counted, as in the 2s bands of N, O and F, is left out, so its count can be short.", "Energies are from the valence-band top, and states are counted down to −12 eV. A shell may have gaps between its marks, so its centre is a mean and needn't be a level. Weight in a distant band can pull a mark far out, and the centre too.", "The shares of the highest filled and the lowest empty state are means over any states that are degenerate with them. Those within 0.3 eV can differ, since a flatter band nearby can outweigh that state.", "The rest of the states lies in shells that aren't named, such as most elements' outer s, or in no orbital, as between the atoms. Most metals' empty p shells aren't projected on, so their neighbours' counts and shares take in part of that weight.", "These states are calculated without spin–orbit coupling, which would split Ta 5d.", "The remaining notes are on the crystal's structure and ground state.", "The gap in r²SCAN is typically 20 to 30% too narrow, by our tests.", "With spin–orbit coupling a gap in r²SCAN is usually too narrow, so it needn't be nearer the real one than the gap without."], "structure": {"cell": {"a": 5.379, "c": 3.916}, "sites": [["Li", "2c", 0, 0.5, 0.5], ["Ta", "2a", 0, 0, 0], ["O", "2b", 0, 0, 0.5], ["O", "4g", 0.1785, 0.6785, 0]], "relaxed_in": "r²SCAN", "starting_structure": "a calculated one from the Alexandria database"}, "values": {"filled_shells": {"Ta 5d": {"electrons_per_atom": 2.3, "centre_eV": -3.9, "lower_mark_eV": -5.3, "upper_mark_eV": -1.9}, "O 2p": {"electrons_per_atom": 5.0, "centre_eV": -2.41, "lower_mark_eV": -4.8, "upper_mark_eV": -0.6}}, "shares_within_0.3_eV_of_the_valence_band_top_percent": {"O 2p": 99, "the rest": 1}, "shares_within_0.3_eV_of_the_conduction_band_bottom_percent": {"Ta 5d": 97, "O 2p": 3, "the rest": 1}, "shares_of_the_highest_filled_state_percent": {"O 2p": 99, "the rest": 1}, "shares_of_the_lowest_empty_state_percent": {"Ta 5d": 100}}, "ground_state": {"method": "r²SCAN", "program": "our DFT code", "energy_above_hull_meV_per_atom": 104, "magnetic_order": "none"}, "notes_on_the_results": {"notes": ["The remaining notes are on the crystal's structure and ground state.", "The crystal lies 104 meV per atom above another structure of this formula, a measured one (COD 2101846) in space group R3c."]}, "run_times": {"this_property": ["Our DFT code, r²SCAN single point with density of states (10 atoms, 175 k-points, 1,694-point k-mesh for the density of states): 5 s on 16 vCPUs (AMD EPYC)."]}}